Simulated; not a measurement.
{"property": "core-level binding energies and their shifts (XPS)", "molecule": "EtCpH", "molecule_name": "1-ethylcyclopentadiene", "structure_from": "One conformer of a single free molecule, which r²SCAN+rVV10 in our DFT code relaxed from the learned potential OrbMol's. Some such vapours are largely dimers, and some of these compounds may never have been made.", "series": ["Core levels of the cyclopentadienes, as free molecules, changing the alkyl groups"], "definition": "A binding energy is the energy that takes one electron out of that atom's core shell, with the other electrons relaxed and the nuclei held, as in the main line of an X-ray photoelectron spectrum (XPS). It counts from the vacuum level. A shift is this line less the other, so that a positive one is a higher binding energy. Its initial-state part is the change in the depth of the shell's Kohn–Sham level without a hole, and its final-state part is the rest, which is negative where the hole is better screened. Satellites, multiplets and vibrations are left out.", "method": "Plane-wave PAW DFT in VASP 6.6.1, in r²SCAN, HSE06, RPBE and PBEsol, all on that one structure, with a cutoff of 450 eV, real-space projectors, Gaussian smearing of 0.05 eV and a cube 17 Å wide, with the Coulomb kernel cut off. The PAW files are C and H. Each energy is the difference of two self-consistent total energies, with and without the hole (ΔSCF). The hole is spherical and has no spin, and the rest of the core is frozen. The runs have no spin. The electron leaves the molecule. With a hole the bands' fillings are held, with few or no empty bands, so VASP's warnings of too few bands and of their order are expected. The energy is minimised until a step gains under 3 meV, or for at most 40 steps (twice, if those still gain over 30), in PBEsol from the ground state's orbitals, and then in each other functional from the last one's. That aims at the state which grows out of the ground state, though where the hole pulls an empty level down, electrons can drift into it. Charges are Bader's, from critic2, and count the hole's own. They're only a rough guide to a shift, since a hole makes its atom's basin swell, and the border between two atoms of one element moves easily.", "scale": "The calculation gives only differences, so each functional is made to match one measured line of each element, which no shift depends on: C 1s at 290.84 eV in CH4 gas (as given by Wang and Chong, 2025).", "known_errors": "Our lab check was on free molecules. r²SCAN missed 90 measured shifts between two gases or two atoms of one by 0.14 eV on average, or 7% of their mean size (HSE06 by 0.16 eV, RPBE by 0.21 eV and PBEsol by 0.17 eV), and by 0.8 at most, and had the right sign in 86 of the 86 of 0.2 eV or more. That met our own marks. On the molecules by which we chose the PAW files, r²SCAN's shifts differed on average from those of all-electron PySCF, whose whole core relaxes, by 0.05 eV for C (1%; 10 molecules; 0.03 eV in the final-state part alone). A line also depends on its structure: bonds 0.02 Å shorter moved one molecule's Hf 4f by 0.22 eV.", "lines": [{"line": "C 1s", "atom": "C1", "which_is": "C bonded to 3 H and C", "atoms_like_it_with_itself": 1, "bond_lengths_ang": {"H": [1.09, 1.09, 1.09], "C": [1.52]}, "binding_energy_eV": {"r²SCAN": 290.5, "HSE06": 290.52, "RPBE": 290.46, "PBEsol": 290.53}, "shifts": [{"from": "free CH4's C bonded to 4 H", "eV": {"r²SCAN": -0.34, "HSE06": -0.32, "RPBE": -0.38, "PBEsol": -0.31}, "initial-state_part_in_r²SCAN_eV": 0.28, "final-state_part_in_r²SCAN_eV": -0.62}], "in_r²SCAN": {"bader_charge_without_and_with_the_hole_e": [0.01, -1.11]}}, {"line": "C 1s", "atom": "C2", "which_is": "C bonded to 2 H and 2 C", "atoms_like_it_with_itself": 1, "bond_lengths_ang": {"H": [1.1, 1.1], "C": [1.49, 1.52]}, "binding_energy_eV": {"r²SCAN": 290.68, "HSE06": 290.71, "RPBE": 290.62, "PBEsol": 290.74}, "shifts": [{"from": "free CH4's C bonded to 4 H", "eV": {"r²SCAN": -0.16, "HSE06": -0.13, "RPBE": -0.22, "PBEsol": -0.1}, "initial-state_part_in_r²SCAN_eV": 0.71, "final-state_part_in_r²SCAN_eV": -0.87}], "in_r²SCAN": {"bader_charge_without_and_with_the_hole_e": [0.06, -1.1]}}, {"line": "C 1s", "atom": "C3", "which_is": "C bonded to 3 C", "atoms_like_it_with_itself": 1, "bond_lengths_ang": {"C": [1.35, 1.49, 1.5]}, "binding_energy_eV": {"r²SCAN": 289.91, "HSE06": 289.99, "RPBE": 289.85, "PBEsol": 290.07}, "shifts": [{"from": "free CH4's C bonded to 4 H", "eV": {"r²SCAN": -0.93, "HSE06": -0.85, "RPBE": -0.99, "PBEsol": -0.77}, "initial-state_part_in_r²SCAN_eV": 0.61, "final-state_part_in_r²SCAN_eV": -1.54}], "in_r²SCAN": {"bader_charge_without_and_with_the_hole_e": [-0.05, -1.18]}}, {"line": "C 1s", "atom": "C4", "which_is": "C bonded to H and 2 C", "atoms_like_it_with_itself": 1, "bond_lengths_ang": {"H": [1.08], "C": [1.35, 1.46]}, "binding_energy_eV": {"r²SCAN": 289.82, "HSE06": 289.88, "RPBE": 289.76, "PBEsol": 289.92}, "shifts": [{"from": "free CH4's C bonded to 4 H", "eV": {"r²SCAN": -1.02, "HSE06": -0.96, "RPBE": -1.08, "PBEsol": -0.92}, "initial-state_part_in_r²SCAN_eV": 0.27, "final-state_part_in_r²SCAN_eV": -1.29}], "in_r²SCAN": {"bader_charge_without_and_with_the_hole_e": [-0.1, -1.24]}}, {"line": "C 1s", "atom": "C5", "which_is": "C bonded to H and 2 C", "atoms_like_it_with_itself": 1, "bond_lengths_ang": {"H": [1.08], "C": [1.35, 1.46]}, "binding_energy_eV": {"r²SCAN": 290.08, "HSE06": 290.15, "RPBE": 290.0, "PBEsol": 290.16}, "shifts": [{"from": "free CH4's C bonded to 4 H", "eV": {"r²SCAN": -0.77, "HSE06": -0.69, "RPBE": -0.84, "PBEsol": -0.68}, "initial-state_part_in_r²SCAN_eV": 0.39, "final-state_part_in_r²SCAN_eV": -1.16}], "in_r²SCAN": {"bader_charge_without_and_with_the_hole_e": [-0.09, -1.21]}}, {"line": "C 1s", "atom": "C6", "which_is": "C bonded to H and 2 C", "atoms_like_it_with_itself": 1, "bond_lengths_ang": {"H": [1.08], "C": [1.35, 1.5]}, "binding_energy_eV": {"r²SCAN": 289.66, "HSE06": 289.73, "RPBE": 289.62, "PBEsol": 289.8}, "shifts": [{"from": "free CH4's C bonded to 4 H", "eV": {"r²SCAN": -1.18, "HSE06": -1.11, "RPBE": -1.23, "PBEsol": -1.04}, "initial-state_part_in_r²SCAN_eV": 0.33, "final-state_part_in_r²SCAN_eV": -1.51}], "in_r²SCAN": {"bader_charge_without_and_with_the_hole_e": [0.02, -1.17]}}, {"line": "C 1s", "atom": "C7", "which_is": "C bonded to 2 H and 2 C", "atoms_like_it_with_itself": 1, "bond_lengths_ang": {"H": [1.1, 1.1], "C": [1.5, 1.5]}, "binding_energy_eV": {"r²SCAN": 290.66, "HSE06": 290.69, "RPBE": 290.61, "PBEsol": 290.73}, "shifts": [{"from": "free CH4's C bonded to 4 H", "eV": {"r²SCAN": -0.18, "HSE06": -0.15, "RPBE": -0.23, "PBEsol": -0.11}, "initial-state_part_in_r²SCAN_eV": 0.67, "final-state_part_in_r²SCAN_eV": -0.85}], "in_r²SCAN": {"bader_charge_without_and_with_the_hole_e": [-0.02, -1.15]}}], "agreement_of_the_functionals": {"shifts_whose_sign_they_agree_on": 7, "shifts_whose_sign_they_disagree_on": 0, "their_mean_span": "0.15 eV, or 23% of the shifts' mean size"}, "structure": {"about": "In Å. The atoms with lines are numbered.", "atoms": ["C1 0.00 0.00 0.00", "C2 0.56 -0.59 1.29", "C3 1.91 -0.07 1.66", "C4 2.68 0.84 1.03", "C5 3.92 1.03 1.77", "C6 3.92 0.25 2.86", "C7 2.64 -0.53 2.89", "H -0.10 1.08 0.08", "H 0.66 -0.21 -0.85", "H -0.98 -0.41 -0.22", "H 0.61 -1.68 1.20", "H -0.14 -0.40 2.11", "H 2.43 1.35 0.11", "H 4.71 1.71 1.47", "H 4.70 0.17 3.60", "H 2.06 -0.33 3.80", "H 2.81 -1.61 2.88"]}, "run_times": ["the ground state of a molecule in VASP, in PBEsol and then RPBE and then r²SCAN and then HSE06 (17 atoms): 190 s on 16 vCPUs (AMD EPYC).", "a core hole of a molecule in VASP, in PBEsol and then RPBE and then r²SCAN and then HSE06, 7 runs (17 atoms): 148 to 231 s each on 16 vCPUs (AMD EPYC, Intel Xeon)."]}